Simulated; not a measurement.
{"material": "amorphous SiO₂/largely crystalline HfO₂ with an oxide layer of 75% Nd and 25% Sm", "family": "dipole layers between amorphous silica and largely crystalline hafnia", "design": {"dopant": "Sm", "codopant": "Nd", "share": 75}, "added_cations_1e14_per_cm2": {"Nd": 5.44, "Sm": 1.81}, "method": "Learned potentials made this structure. NEP89 quenched the two films, and PET-MAD relaxed them, and then, with every mass set to 25 u, melted the middle of the stack at 5000 K, held it at 3200 K for 4.5 ps, cooled it to 1400 K in 9 ps and then to 100 K, and relaxed it. r²SCAN in our DFT code at 500 eV (PAW, Γ point, dipole correction) then relaxed it for up to 12 steps, towards 0.12 eV/Å. Atoms tagged 0 stayed where the potentials put them, and those tagged 2 moved as one body. The undoped stacks' and crystalline oxides' values were calculated beforehand in our DFT code, with the same PAW files. A threshold shift is the vacuum step of a blank, which is the same stack with a layer of HfO₂, less this stack's. The learned potential is poor for open 4f shells, so it melted La in place of Nd, and only the DFT relaxation tells the two apart. There Nd is trivalent, with its 4f electrons held in the core, so their levels are left out of the gap. The learned potential is poor for open 4f shells, so it melted Y in place of Sm, and only the DFT relaxation tells the two apart. There Sm is trivalent, with its 4f electrons held in the core, so their levels are left out of the gap.", "check_against_measurements": "This method missed its check: for six elements, differences between mean shifts were 0.32 V off, where 0.25 was allowed and predicting no change gives 0.44. That supports a large change's direction, and not its size. The other quantities are unchecked. No measured shift was compared for Nd. No measured shift was compared for Sm.", "limits": "There is no silicon channel, gate metal or fixed charge, and the layer was put at the interface by hand. The potentials have no explicit long-range electrostatics. PET-MAD's energies favour large dipoles more than r²SCAN's do, so it probably exaggerates differences between layers. The slab's free faces can set its gap. The melt's height is fixed by an assumed volume for each oxide, which the added thickness mostly repeats.", "note": "This is one small glass. Its step scatters from glass to glass by 0.6 to 1.2 V, depending on the layer, so only the mean of many is a prediction. A state's shares are as our DFT code divides it among the atoms, and another division would give other shares.", "caution": "Some of these results are doubtful; see the notes after them.", "zero_of_the_shifts": "The blank only adds HfO₂ to HfO₂, which should shift nothing, yet its vacuum step lies 0.26 ± 0.05 V from that of the stack with no layer, for an unknown cause. So the zero of these shifts is unsure by about that much, and those from the blank were mostly more negative than the measured ones.", "threshold_shift_of_all_cells_V": {"mean": -0.48, "standard_error": 0.07, "cells": 128, "mean_from_the_stack_with_no_layer": -0.215}, "r2SCAN": {"vacuum_step_hafnia_less_silica_eV": -1.696, "slab_gap_eV": 4.23, "highest_filled_state_shares": {"O": 0.96, "Si": 0.0, "Hf": 0.02, "Sm": 0.01, "Nd": 0.02}, "lowest_empty_state_shares": {"O": 0.39, "Si": 0.0, "Hf": 0.61, "Sm": 0.0, "Nd": 0.0}, "threshold_shift_V": 0.001, "largest_force_left_eV_per_angstrom": 1.297, "dopants": {"Nd": {"effective_coordination_number": 5.29, "oxygen_bond_angstrom": 2.384, "share_of_its_oxygens_on_Si": 0.44, "share_of_its_oxygens_on_Hf": 0.63}, "Sm": {"effective_coordination_number": 5.57, "oxygen_bond_angstrom": 2.356, "share_of_its_oxygens_on_Si": 0.4, "share_of_its_oxygens_on_Hf": 0.6}}, "Si_O_Si_bridges": 41, "oxygens_on_one_Si": 14, "O_O_bonds": 0}, "structure_from_the_learned_potentials": {"cell_angstrom": [10.5, 10.5, 29.0], "elements": "O O O O O Si Si O O O O O O O Si O O Si O O O Si Si Si Si O O Si O O O Si O Si O O O O O O O Si O O O Si O Si O O Si Si O O Si O Si O O Si Si O O O Si O Si O O Si O Si O O O O Hf Hf O Hf Hf O O O O O O O O Hf O O Hf Hf O Hf O Hf Hf O O O Hf O Hf Hf O Hf O Hf O O O O Hf O Hf Hf O Hf O Hf O Hf O O O O O O O O O O O O O O O Hf Hf Hf O O O O Sm O Nd Nd O O O O Nd Nd O Sm O O Nd O O Nd", "tags": "00010000110000011110000101110100111110010010011010111110110100111001111021121221221111122221212221111121122211212212122211121112221211222121211211111111111111111111", "positions_angstrom": [[8.595, 2.858, 5.048], [7.49, 2.323, 7.358], [4.572, 2.184, 7.642], [3.962, 6.61, 12.063], [8.938, 7.068, 8.299], [7.246, 3.088, 5.949], [4.482, 1.883, 6.053], [7.182, 4.684, 6.231], [7.682, 3.105, 11.431], [3.044, 1.112, 9.437], [0.291, 10.341, 7.712], [3.583, 8.041, 5.596], [9.866, 8.601, 6.006], [5.073, 6.066, 6.16], [10.054, 2.414, 5.65], [9.93, 4.508, 11.407], [1.938, 4.883, 11.832], [4.624, 1.466, 9.067], [4.455, 4.078, 12.03], [5.875, 2.416, 5.369], [7.478, 7.368, 6.198], [3.532, 6.531, 6.2], [8.811, 2.454, 8.28], [4.404, 6.562, 13.695], [6.568, 6.095, 6.734], [8.766, 3.785, 9.156], [2.87, 9.251, 10.593], [6.57, 0.658, 15.521], [2.935, 6.519, 7.72], [3.484, 5.059, 9.778], [10.207, 0.818, 5.312], [3.209, 9.513, 6.184], [4.805, 3.503, 14.658], [7.456, 9.339, 11.521], [3.111, 2.084, 13.082], [4.911, 0.689, 18.197], [8.978, 1.158, 9.207], [2.65, 5.409, 5.386], [6.499, 6.269, 8.356], [5.603, 2.316, 10.019], [4.184, 0.282, 5.808], [2.167, 3.931, 5.927], [0.994, 5.686, 9.495], [8.343, 9.506, 7.825], [10.048, 2.59, 7.26], [7.674, 6.882, 9.376], [5.664, 1.934, 12.624], [9.527, 10.202, 8.722], [7.838, 5.738, 10.522], [0.786, 3.398, 5.224], [3.49, 5.19, 11.405], [4.468, 2.952, 13.194], [10.105, 9.434, 9.99], [5.02, 10.358, 9.197], [0.651, 5.554, 11.09], [2.064, 4.099, 7.562], [3.388, 9.967, 9.258], [4.498, 8.095, 14.287], [1.741, 9.798, 5.588], [8.511, 4.274, 10.658], [8.673, 8.107, 7.03], [3.147, 9.31, 7.786], [0.344, 6.896, 11.923], [5.899, 5.94, 13.857], [9.098, 10.134, 13.95], [3.262, 2.797, 5.522], [2.335, 5.307, 8.632], [7.47, 8.27, 10.257], [7.009, 0.38, 11.096], [6.569, 1.931, 11.268], [6.45, 8.83, 12.656], [0.245, 10.005, 6.122], [3.95, 2.531, 23.886], [5.105, 2.481, 20.258], [7.729, 2.585, 19.938], [1.508, 2.53, 23.946], [1.605, 1.687, 14.349], [2.657, 4.28, 23.52], [9.158, 7.779, 21.932], [0.902, 9.36, 18.598], [0.069, 6.029, 22.422], [9.198, 9.535, 23.882], [5.645, 5.863, 16.516], [4.735, 3.867, 18.083], [2.316, 2.519, 16.038], [7.797, 9.442, 20.03], [10.022, 4.357, 18.152], [9.198, 2.534, 23.884], [6.756, 2.532, 23.939], [2.656, 0.779, 23.519], [6.437, 0.782, 22.121], [10.088, 7.802, 18.176], [7.903, 4.281, 23.513], [3.699, 4.042, 19.778], [1.508, 9.528, 23.945], [0.071, 2.531, 22.416], [9.16, 0.788, 21.928], [8.913, 0.789, 19.846], [3.804, 0.763, 19.853], [5.1, 9.529, 20.285], [10.188, 0.541, 18.327], [7.681, 5.965, 20.002], [2.657, 7.778, 23.522], [7.351, 7.685, 18.186], [0.737, 6.018, 18.204], [5.319, 6.032, 22.412], [6.433, 4.282, 22.122], [7.904, 7.781, 23.514], [7.486, 0.746, 18.372], [6.351, 2.444, 18.406], [3.91, 0.782, 21.934], [2.1, 7.519, 18.699], [6.757, 6.032, 23.937], [3.95, 9.534, 23.891], [8.829, 7.691, 19.812], [3.908, 7.786, 21.935], [3.706, 7.958, 19.784], [7.906, 0.782, 23.511], [1.185, 0.781, 22.13], [0.072, 9.529, 22.415], [2.276, 4.733, 18.607], [8.868, 4.259, 19.789], [2.579, 2.315, 19.659], [5.319, 2.531, 22.413], [4.731, 6.022, 20.005], [3.195, 5.789, 14.442], [10.228, 2.54, 20.26], [1.183, 4.282, 22.134], [1.51, 6.029, 23.952], [3.953, 6.032, 23.888], [10.298, 9.455, 20.338], [6.758, 9.532, 23.94], [10.302, 6.037, 20.227], [2.53, 9.706, 19.874], [9.155, 4.287, 21.929], [3.906, 4.286, 21.932], [9.198, 6.031, 23.893], [2.538, 10.173, 14.047], [1.185, 7.776, 22.133], [6.401, 9.528, 18.516], [5.319, 9.532, 22.416], [6.201, 6.023, 18.42], [8.865, 9.649, 12.332], [6.435, 7.783, 22.123], [0.455, 3.264, 14.166], [4.79, 8.119, 18.135], [6.77, 4.346, 15.419], [5.137, 0.491, 14.78], [0.761, 9.154, 11.818], [7.132, 7.657, 14.951], [1.942, 10.312, 17.211], [8.46, 5.625, 14.996], [6.689, 2.116, 16.284], [6.53, 9.75, 16.411], [0.188, 5.425, 14.313], [3.714, 9.554, 16.088], [7.845, 0.547, 14.478], [3.363, 4.557, 16.21], [1.284, 5.674, 16.333], [7.289, 4.295, 18.048], [4.381, 10.043, 12.712], [9.185, 8.727, 14.707], [10.49, 0.436, 13.796], [0.948, 2.441, 17.989]]}, "structure_after_r2SCAN": {"cell_angstrom": [10.5, 10.5, 29.0], "elements": "O O O O O Si Si O O O O O O O Si O O Si O O O Si Si Si Si O O Si O O O Si O Si O O O O O O O Si O O O Si O Si O O Si Si O O Si O Si O O Si Si O O O Si O Si O O Si O Si O O O O Hf Hf O Hf Hf O O O O O O O O Hf O O Hf Hf O Hf O Hf Hf O O O Hf O Hf Hf O Hf O Hf O O O O Hf O Hf Hf O Hf O Hf O Hf O O O O O O O O O O O O O O O Hf Hf Hf O O O O Sm O Nd Nd O O O O Nd Nd O Sm O O Nd O O Nd", "tags": "00010000110000011110000101110100111110010010011010111110110100111001111021121221221111122221212221111121122211212212122211121112221211222121211211111111111111111111", "positions_angstrom": [[8.595, 2.858, 5.048], [7.49, 2.323, 7.358], [4.572, 2.184, 7.642], [3.91, 6.272, 12.034], [8.938, 7.068, 8.299], [7.246, 3.088, 5.949], [4.482, 1.883, 6.053], [7.182, 4.684, 6.231], [7.668, 3.011, 11.447], [3.067, 1.088, 9.42], [0.291, 10.341, 7.712], [3.583, 8.041, 5.596], [9.866, 8.601, 6.006], [5.073, 6.066, 6.16], [10.054, 2.414, 5.65], [9.888, 4.428, 11.365], [1.86, 4.6, 11.722], [4.654, 1.408, 9.044], [4.269, 3.654, 11.898], [5.875, 2.416, 5.369], [7.478, 7.368, 6.198], [3.532, 6.531, 6.2], [8.811, 2.454, 8.28], [4.315, 6.14, 13.66], [6.568, 6.095, 6.734], [8.709, 3.79, 9.139], [2.811, 9.186, 10.565], [6.382, 0.033, 15.35], [2.935, 6.519, 7.72], [3.478, 4.919, 9.722], [10.207, 0.818, 5.312], [3.209, 9.513, 6.184], [4.548, 2.961, 14.487], [7.419, 9.158, 11.481], [3.073, 1.451, 12.832], [4.735, -0.091, 17.928], [8.996, 1.167, 9.203], [2.65, 5.409, 5.386], [6.499, 6.269, 8.356], [5.722, 2.19, 9.96], [4.184, 0.282, 5.808], [2.167, 3.931, 5.927], [0.996, 5.717, 9.486], [8.343, 9.506, 7.825], [10.048, 2.59, 7.26], [7.677, 6.823, 9.356], [5.685, 1.638, 12.537], [9.527, 10.202, 8.722], [7.818, 5.697, 10.535], [0.786, 3.398, 5.224], [3.421, 4.883, 11.342], [4.319, 2.463, 12.989], [10.089, 9.437, 9.995], [5.014, 10.289, 9.227], [0.638, 5.445, 11.053], [2.064, 4.099, 7.562], [3.37, 9.942, 9.263], [4.482, 7.653, 14.265], [1.741, 9.798, 5.588], [8.447, 4.212, 10.654], [8.673, 8.107, 7.03], [3.147, 9.31, 7.786], [0.387, 6.701, 12.035], [5.795, 5.46, 13.732], [8.955, 9.592, 13.954], [3.262, 2.797, 5.522], [2.335, 5.307, 8.632], [7.414, 8.202, 10.166], [7.223, 0.251, 11.069], [6.639, 1.747, 11.222], [6.332, 8.643, 12.528], [0.245, 10.005, 6.122], [3.672, 1.648, 23.635], [4.83, 1.598, 20.004], [7.501, 1.724, 19.762], [1.231, 1.647, 23.696], [1.496, 1.147, 14.13], [2.38, 3.396, 23.27], [8.88, 6.896, 21.681], [0.736, 8.503, 18.502], [-0.208, 5.146, 22.171], [8.921, 8.652, 23.632], [5.544, 5.12, 16.33], [4.621, 3.18, 17.951], [2.118, 1.709, 15.906], [7.552, 8.599, 19.791], [9.841, 3.482, 17.915], [8.92, 1.651, 23.634], [6.479, 1.649, 23.688], [2.379, -0.104, 23.269], [6.16, -0.101, 21.87], [9.87, 6.972, 17.99], [7.626, 3.398, 23.263], [3.463, 3.187, 19.58], [1.231, 8.645, 23.694], [-0.206, 1.648, 22.165], [8.883, -0.095, 21.678], [8.706, -0.064, 19.584], [3.455, -0.141, 19.498], [4.859, 8.694, 20.018], [10.058, -0.33, 18.098], [7.449, 5.126, 19.79], [2.379, 6.895, 23.271], [7.071, 6.856, 17.931], [0.5, 5.179, 17.991], [5.042, 5.149, 22.161], [6.156, 3.399, 21.872], [7.627, 6.898, 23.263], [7.297, -0.08, 18.137], [6.133, 1.62, 18.242], [3.632, -0.101, 21.684], [1.884, 6.674, 18.463], [6.48, 5.149, 23.687], [3.673, 8.651, 23.641], [8.562, 6.848, 19.565], [3.631, 6.902, 21.684], [3.5, 7.113, 19.529], [7.629, -0.101, 23.261], [0.908, -0.102, 21.88], [-0.205, 8.646, 22.165], [2.063, 3.915, 18.385], [8.655, 3.396, 19.541], [2.329, 1.51, 19.496], [5.042, 1.648, 22.162], [4.507, 5.201, 19.799], [3.087, 5.378, 14.366], [9.993, 1.67, 20.0], [0.906, 3.399, 21.884], [1.233, 5.146, 23.702], [3.675, 5.149, 23.638], [10.027, 8.587, 20.106], [6.48, 8.649, 23.689], [10.046, 5.157, 19.985], [2.276, 8.734, 19.855], [8.877, 3.404, 21.679], [3.629, 3.402, 21.681], [8.921, 5.148, 23.643], [2.34, 9.581, 13.846], [0.908, 6.893, 21.882], [6.161, 8.721, 18.287], [5.041, 8.649, 22.166], [6.001, 5.084, 18.251], [8.836, 9.142, 12.342], [6.158, 6.9, 21.872], [0.534, 2.805, 13.857], [4.46, 7.482, 17.834], [6.688, 3.649, 15.13], [4.941, 0.004, 14.619], [0.71, 8.933, 11.827], [6.993, 7.018, 15.006], [1.983, 9.675, 17.493], [8.386, 5.065, 14.816], [6.479, 1.445, 16.16], [6.293, 9.077, 16.159], [0.06, 4.948, 14.1], [3.616, 9.106, 15.931], [7.698, 0.048, 14.38], [3.166, 3.927, 16.05], [1.038, 4.971, 16.12], [7.165, 3.449, 17.879], [4.261, 9.588, 12.599], [8.956, 8.228, 14.771], [10.343, -0.078, 13.844], [0.762, 1.618, 17.86]]}, "notes_on_the_results": {"known_limit": "Where our DFT code holds a lanthanide's 4f shell in the core, it uses pslibrary's PAW files with an added f projector. That projector was set by agreement with VASP, so a repeat in VASP isn't wholly independent. "}, "run_times": ["melt and quench of 2 cells with the learned potential PET-MAD, 64 runs (164 atoms): 2,916 to 4,838 s each on 4 vCPUs (AMD EPYC, Intel Xeon).", "r²SCAN relaxation in our DFT code, 128 runs (164 atoms): 154 to 1,115 s each on 16 vCPUs (AMD EPYC, Intel Xeon).", "HSE06 single point in our DFT code, 4 runs (164 atoms): 474 to 1,267 s each on 16 vCPUs (AMD EPYC, Intel Xeon)."]}